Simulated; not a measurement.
{"series": "Selective deposition: a molecule's loss from a layer of Si(nPr)(OMe)₃ [trimethoxy(propyl)silane] on bare Pt(111), by each co-reactant", "what_changes": "the co-reactant", "about": "These values are gathered from the members' own records, and the series may have further members that aren't given here. A pair of members is compared in the methods that have both. The methods disagree on it if two put it in opposite orders, each by more than any stated margin, and it's otherwise too close to tell if one is within that margin. Signs are counted likewise. A percentage is null where the mean size is within the margin. Agreement between methods doesn't show that they're right.", "quantities": [{"quantity": "the energy of the fastest reaction's top, from the reactants, in eV", "methods_and_checks": ["Each member is the first loss from one small, full layer, of a molecule from its better-held half (or of the nearest pairs, for a disulfide). A molecule's going back as it came is left out of the losses by heat. Which sorts were searched depends on what lies near those molecules, such as a proton of the face's, so a difference between members may be their packings' doing. A lower path, or another reaction altogether, may exist. Plane-wave PAW DFT on slabs in the DFT code. Learned potentials proposed the structures, r²SCAN+rVV10 converged them, and any other method is a single point on those. Energies have no zero-point terms. The fastest of the searched reactions is taken for each member, by transition-state theory at 250 °C and 10 Pa, so its sort can change along the series. No rate can exceed the gas's collisions with a site. A star marks what is bound to the surface, and an amorphous face is one small patch, whose sites may not be typical. A product can fall back until its by-product leaves, or until a further step uses it up, which is assumed to take a second. An H atom that splits off an arriving molecule on a metal is assumed not to return. This method's transition states missed our check against measurements: r²SCAN+rVV10 put 18 of 19, mostly of small molecules on silicon and metals, lower against the gas than experiments do, and was off by 0.38 eV on average (76% of their mean size, or 3.7 decades in a rate at 250 °C), and rev-vdW-DF2 by 0.30 eV (59%). A second check judged r²SCAN+rVV10's mean errors by pass marks that we fixed beforehand. Its measurements are mostly of small molecules, and its desorptions mostly of weakly bound ones, near 200 K. The 55 free-energy barriers to desorption from metals were 22% off, mostly too high, which passes, but is no better than guessing one value for all (rev-vdW-DF2 was 30% off, mostly too low, and misses). Without Au and Ag r²SCAN+rVV10's error is 32%, which would miss. The 31 on bare oxides and graphite were 18% off, which passes (rev-vdW-DF2 was 29% off, and misses). The 20 prefactors of desorption were 1.5 decades off, mostly too high, which only just passes, but is no better than guessing one value for all. The 16 free-energy barriers to a first reaction on metals were 26% off, mostly too low, which misses (rev-vdW-DF2 was 26% off, mostly too low, and misses). The 14 free-energy barriers to a layer's decomposition on metals were 51% off, mostly too high, which misses, and is no better than guessing one value for all (rev-vdW-DF2 was 50% off, and misses). The worst was four times too high, in a perfect layer that left its fragments no free site, and 3 more layers gave no value. The 10 chances that a precursor reacts at a collision were 4.2 decades off, too high in 8, which misses, and is no better than guessing one value for all (rev-vdW-DF2 was 4.0 decades off, too high in 8, and misses). About half of those references are our estimates from the dose that saturates a face, whereas the calculation is for its best site. The 12 chances that H₂ or CH₄ reacts at a collision with a metal were 1.6 decades off, too high in 12, which passes (rev-vdW-DF2 was 1.0 decades off, too high in 10, and passes). The 43 full layers' densities were 27% off, which misses. On metals the outcome was right for 42 of 43 molecules that react on heating, and 18 of 27 that leave whole, which misses. Another 5 of its slowest cases hadn't ended. No rate was checked for a precursor of Mo, Ru or Hf, on a native oxide, or for any precursor on a layer. These are calculated steps on ideal slabs, and no forecast of whether or where a film grows, even where the methods agree. A rule that we built on such steps called 22 of 50 published cases of selective deposition rightly (44%), where always saying “no selectivity” gets 25."], "members": [{"member": "H₂ [hydrogen]", "note": "C₆H₁₅O₃Si* + H₂ → Si(nPr)(OMe)₃ + H*. Its saddle is very loose, or another motion's. In r²SCAN+rVV10 its products lie 0.36 eV above that top, which can matter more to its rate. Its cell is the wider one. The layer is crowded, in that its weakest molecule gains 0.3 eV less than a lone one in r²SCAN+rVV10. Any one molecule's loss can relieve that, so a fast loss may only thin the layer.", "r²SCAN+rVV10": 0.12, "rev-vdW-DF2": 0.21, "optB88-vdW": 0.25}, {"member": "H₂O [water]", "note": "C₆H₁₅O₃Si* + H₂O → Si(nPr)(OMe)₃ + OH*. In r²SCAN+rVV10 its products lie 0.60 eV above that top, which can matter more to its rate. Its cell is the wider one. The layer is crowded, in that its weakest molecule gains 0.3 eV less than a lone one in r²SCAN+rVV10. Any one molecule's loss can relieve that, so a fast loss may only thin the layer. ", "r²SCAN+rVV10": 1.03, "rev-vdW-DF2": 1.14, "optB88-vdW": 1.16}], "agreement": {"margin": 0.03, "all methods": {"on_each_member's_sign": {"agree": 2, "disagree": 0}, "on_each_pair's_order": {"agree": 1, "disagree": 0}}, "rev-vdW-DF2 against r²SCAN+rVV10": {"on_each_member's_sign": {"agree": 2, "disagree": 0}, "on_each_pair's_order": {"agree": 1, "disagree": 0}, "mean_difference": 0.1, "mean_absolute_difference_as_percent_of_the_mean_size": 17.4, "mean_absolute_difference_in_changes_between_members_as_percent_of_their_mean_size": 2.2}, "optB88-vdW against r²SCAN+rVV10": {"on_each_member's_sign": {"agree": 2, "disagree": 0}, "on_each_pair's_order": {"agree": 1, "disagree": 0}, "mean_difference": 0.13, "mean_absolute_difference_as_percent_of_the_mean_size": 22.6, "mean_absolute_difference_in_changes_between_members_as_percent_of_their_mean_size": 0.0}}}, {"quantity": "the fastest reaction's barrier from the bound molecule, in eV", "methods_and_checks": ["Each member is the first loss from one small, full layer, of a molecule from its better-held half (or of the nearest pairs, for a disulfide). A molecule's going back as it came is left out of the losses by heat. Which sorts were searched depends on what lies near those molecules, such as a proton of the face's, so a difference between members may be their packings' doing. A lower path, or another reaction altogether, may exist. Plane-wave PAW DFT on slabs in the DFT code. Learned potentials proposed the structures, r²SCAN+rVV10 converged them, and any other method is a single point on those. Energies have no zero-point terms. The fastest of the searched reactions is taken for each member, by transition-state theory at 250 °C and 10 Pa, so its sort can change along the series. No rate can exceed the gas's collisions with a site. A star marks what is bound to the surface, and an amorphous face is one small patch, whose sites may not be typical. A product can fall back until its by-product leaves, or until a further step uses it up, which is assumed to take a second. An H atom that splits off an arriving molecule on a metal is assumed not to return. This method's transition states missed our check against measurements: r²SCAN+rVV10 put 18 of 19, mostly of small molecules on silicon and metals, lower against the gas than experiments do, and was off by 0.38 eV on average (76% of their mean size, or 3.7 decades in a rate at 250 °C), and rev-vdW-DF2 by 0.30 eV (59%). A second check judged r²SCAN+rVV10's mean errors by pass marks that we fixed beforehand. Its measurements are mostly of small molecules, and its desorptions mostly of weakly bound ones, near 200 K. The 55 free-energy barriers to desorption from metals were 22% off, mostly too high, which passes, but is no better than guessing one value for all (rev-vdW-DF2 was 30% off, mostly too low, and misses). Without Au and Ag r²SCAN+rVV10's error is 32%, which would miss. The 31 on bare oxides and graphite were 18% off, which passes (rev-vdW-DF2 was 29% off, and misses). The 20 prefactors of desorption were 1.5 decades off, mostly too high, which only just passes, but is no better than guessing one value for all. The 16 free-energy barriers to a first reaction on metals were 26% off, mostly too low, which misses (rev-vdW-DF2 was 26% off, mostly too low, and misses). The 14 free-energy barriers to a layer's decomposition on metals were 51% off, mostly too high, which misses, and is no better than guessing one value for all (rev-vdW-DF2 was 50% off, and misses). The worst was four times too high, in a perfect layer that left its fragments no free site, and 3 more layers gave no value. The 10 chances that a precursor reacts at a collision were 4.2 decades off, too high in 8, which misses, and is no better than guessing one value for all (rev-vdW-DF2 was 4.0 decades off, too high in 8, and misses). About half of those references are our estimates from the dose that saturates a face, whereas the calculation is for its best site. The 12 chances that H₂ or CH₄ reacts at a collision with a metal were 1.6 decades off, too high in 12, which passes (rev-vdW-DF2 was 1.0 decades off, too high in 10, and passes). The 43 full layers' densities were 27% off, which misses. On metals the outcome was right for 42 of 43 molecules that react on heating, and 18 of 27 that leave whole, which misses. Another 5 of its slowest cases hadn't ended. No rate was checked for a precursor of Mo, Ru or Hf, on a native oxide, or for any precursor on a layer. These are calculated steps on ideal slabs, and no forecast of whether or where a film grows, even where the methods agree. A rule that we built on such steps called 22 of 50 published cases of selective deposition rightly (44%), where always saying “no selectivity” gets 25."], "members": [{"member": "H₂ [hydrogen]", "note": "C₆H₁₅O₃Si* + H₂ → Si(nPr)(OMe)₃ + H*. Its saddle is very loose, or another motion's. In r²SCAN+rVV10 its products lie 0.36 eV above that top, which can matter more to its rate. Its cell is the wider one. The layer is crowded, in that its weakest molecule gains 0.3 eV less than a lone one in r²SCAN+rVV10. Any one molecule's loss can relieve that, so a fast loss may only thin the layer.", "r²SCAN+rVV10": 0.21, "rev-vdW-DF2": 0.25, "optB88-vdW": 0.33}, {"member": "H₂O [water]", "note": "C₆H₁₅O₃Si* + H₂O → Si(nPr)(OMe)₃ + OH*. In r²SCAN+rVV10 its products lie 0.60 eV above that top, which can matter more to its rate. Its cell is the wider one. The layer is crowded, in that its weakest molecule gains 0.3 eV less than a lone one in r²SCAN+rVV10. Any one molecule's loss can relieve that, so a fast loss may only thin the layer. ", "r²SCAN+rVV10": 1.65, "rev-vdW-DF2": 1.61, "optB88-vdW": 1.68}], "agreement": {"margin": 0.03, "all methods": {"on_each_member's_sign": {"agree": 2, "disagree": 0}, "on_each_pair's_order": {"agree": 1, "disagree": 0}}, "rev-vdW-DF2 against r²SCAN+rVV10": {"on_each_member's_sign": {"agree": 2, "disagree": 0}, "on_each_pair's_order": {"agree": 1, "disagree": 0}, "mean_difference": 0.0, "mean_absolute_difference_as_percent_of_the_mean_size": 4.3, "mean_absolute_difference_in_changes_between_members_as_percent_of_their_mean_size": 5.6}, "optB88-vdW against r²SCAN+rVV10": {"on_each_member's_sign": {"agree": 2, "disagree": 0}, "on_each_pair's_order": {"agree": 1, "disagree": 0}, "mean_difference": 0.075, "mean_absolute_difference_as_percent_of_the_mean_size": 8.1, "mean_absolute_difference_in_changes_between_members_as_percent_of_their_mean_size": 6.2}}}, {"quantity": "the fastest reaction's effective free-energy barrier G at 250 °C and 10 Pa, in eV, such that its rate for a site is (kT/h) exp(−G/kT)", "methods_and_checks": ["Each member is the first loss from one small, full layer, of a molecule from its better-held half (or of the nearest pairs, for a disulfide). A molecule's going back as it came is left out of the losses by heat. Which sorts were searched depends on what lies near those molecules, such as a proton of the face's, so a difference between members may be their packings' doing. A lower path, or another reaction altogether, may exist. Plane-wave PAW DFT on slabs in the DFT code. Learned potentials proposed the structures, r²SCAN+rVV10 converged them, and any other method is a single point on those. Energies have no zero-point terms. The fastest of the searched reactions is taken for each member, by transition-state theory at 250 °C and 10 Pa, so its sort can change along the series. No rate can exceed the gas's collisions with a site. A star marks what is bound to the surface, and an amorphous face is one small patch, whose sites may not be typical. A product can fall back until its by-product leaves, or until a further step uses it up, which is assumed to take a second. An H atom that splits off an arriving molecule on a metal is assumed not to return. This method's transition states missed our check against measurements: r²SCAN+rVV10 put 18 of 19, mostly of small molecules on silicon and metals, lower against the gas than experiments do, and was off by 0.38 eV on average (76% of their mean size, or 3.7 decades in a rate at 250 °C), and rev-vdW-DF2 by 0.30 eV (59%). A second check judged r²SCAN+rVV10's mean errors by pass marks that we fixed beforehand. Its measurements are mostly of small molecules, and its desorptions mostly of weakly bound ones, near 200 K. The 55 free-energy barriers to desorption from metals were 22% off, mostly too high, which passes, but is no better than guessing one value for all (rev-vdW-DF2 was 30% off, mostly too low, and misses). Without Au and Ag r²SCAN+rVV10's error is 32%, which would miss. The 31 on bare oxides and graphite were 18% off, which passes (rev-vdW-DF2 was 29% off, and misses). The 20 prefactors of desorption were 1.5 decades off, mostly too high, which only just passes, but is no better than guessing one value for all. The 16 free-energy barriers to a first reaction on metals were 26% off, mostly too low, which misses (rev-vdW-DF2 was 26% off, mostly too low, and misses). The 14 free-energy barriers to a layer's decomposition on metals were 51% off, mostly too high, which misses, and is no better than guessing one value for all (rev-vdW-DF2 was 50% off, and misses). The worst was four times too high, in a perfect layer that left its fragments no free site, and 3 more layers gave no value. The 10 chances that a precursor reacts at a collision were 4.2 decades off, too high in 8, which misses, and is no better than guessing one value for all (rev-vdW-DF2 was 4.0 decades off, too high in 8, and misses). About half of those references are our estimates from the dose that saturates a face, whereas the calculation is for its best site. The 12 chances that H₂ or CH₄ reacts at a collision with a metal were 1.6 decades off, too high in 12, which passes (rev-vdW-DF2 was 1.0 decades off, too high in 10, and passes). The 43 full layers' densities were 27% off, which misses. On metals the outcome was right for 42 of 43 molecules that react on heating, and 18 of 27 that leave whole, which misses. Another 5 of its slowest cases hadn't ended. No rate was checked for a precursor of Mo, Ru or Hf, on a native oxide, or for any precursor on a layer. These are calculated steps on ideal slabs, and no forecast of whether or where a film grows, even where the methods agree. A rule that we built on such steps called 22 of 50 published cases of selective deposition rightly (44%), where always saying “no selectivity” gets 25."], "members": [{"member": "H₂ [hydrogen]", "note": "C₆H₁₅O₃Si* + H₂ → Si(nPr)(OMe)₃ + H*. Its saddle is very loose, or another motion's. In r²SCAN+rVV10 its products lie 0.36 eV above that top, which can matter more to its rate. In r²SCAN+rVV10 that rate is 10^1.7 s⁻¹. Its cell is the wider one. The layer is crowded, in that its weakest molecule gains 0.3 eV less than a lone one in r²SCAN+rVV10. Any one molecule's loss can relieve that, so a fast loss may only thin the layer.", "r²SCAN+rVV10": 1.17, "rev-vdW-DF2": 1.26, "optB88-vdW": 1.31}, {"member": "H₂O [water]", "note": "C₆H₁₅O₃Si* + H₂O → Si(nPr)(OMe)₃ + OH*. In r²SCAN+rVV10 its products lie 0.60 eV above that top, which can matter more to its rate. In r²SCAN+rVV10 that rate is 10^-8.2 s⁻¹. Its cell is the wider one. The layer is crowded, in that its weakest molecule gains 0.3 eV less than a lone one in r²SCAN+rVV10. Any one molecule's loss can relieve that, so a fast loss may only thin the layer. ", "r²SCAN+rVV10": 2.2, "rev-vdW-DF2": 2.31, "optB88-vdW": 2.32}], "agreement": {"margin": 0.05, "all methods": {"on_each_member's_sign": {"agree": 2, "disagree": 0}, "on_each_pair's_order": {"agree": 1, "disagree": 0}}, "rev-vdW-DF2 against r²SCAN+rVV10": {"on_each_member's_sign": {"agree": 2, "disagree": 0}, "on_each_pair's_order": {"agree": 1, "disagree": 0}, "mean_difference": 0.1, "mean_absolute_difference_as_percent_of_the_mean_size": 5.9, "mean_absolute_difference_in_changes_between_members_as_percent_of_their_mean_size": 1.9}, "optB88-vdW against r²SCAN+rVV10": {"on_each_member's_sign": {"agree": 2, "disagree": 0}, "on_each_pair's_order": {"agree": 1, "disagree": 0}, "mean_difference": 0.13, "mean_absolute_difference_as_percent_of_the_mean_size": 7.7, "mean_absolute_difference_in_changes_between_members_as_percent_of_their_mean_size": 1.9}}}]}